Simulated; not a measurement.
{"formula": "ZrTi2Te6", "space_group": "P-31m", "property": "relaxed structure and formation energy", "method": {"name": "r²SCAN+rVV10", "program": "dft", "known_error": "On layered crystals in our tests, it missed measured formation enthalpies by 0.08 eV per atom and volumes by 1.9% on average. Its competing phases and elements may have used any of our builds. Put on one zero, their energies agreed within 0.13 meV per atom in nine of ten, but about one magnetic run in fifty ended in another state."}, "notes": ["A learned potential took the relaxation's first steps, and DFT finished it. No distortion of lower symmetry was looked for, except any that an order of spins or orbitals brings, so the crystal may be unstable against one.", "The values with spin–orbit coupling rest on a further run, with no atom moved. All the others leave it out.", "The hull is built from a list of measured and predicted phases of these elements, in the same method. Most of those were relaxed by a learned potential and then loosely by DFT, which in a few left the potential's cell as it was.", "In our tests the cohesive energies of 22 transition metals missed by 0.4 eV per atom on average, and a compound carries its elements' errors in proportion.", "The states at the Fermi level are averaged over about 0.1 eV.", "The formation energy is relative to ω-Zr (lower in r²SCAN+rVV10 than its usual form), ω-Ti (lower in r²SCAN+rVV10 than its usual form) and trigonal Te.", "Our list of phases has no other structure of this formula, so none was compared."], "values": {"formation_energy_eV_per_atom": -0.893, "energy_above_hull_meV_per_atom": 13, "cohesive_energy_eV_per_atom": 4.32, "band_gap_eV": 0.0, "states_at_fermi_level_per_eV_per_atom": 0.37, "unenhanced_sommerfeld_coefficient_mJ_per_K2_per_mol_of_atoms": 0.87, "density_g_per_cm3": 6.16, "volume_Å3_per_atom": 28.52, "magnetic_order": "none", "formation_energy_with_spin_orbit_eV_per_atom": -0.889, "band_gap_with_spin_orbit_eV": 0.0, "states_at_fermi_level_with_spin_orbit_per_eV_per_atom": 0.39, "dimensions_of_bonding": 2, "is_polar": false, "nearest_neighbours_Å": {"Ti–Te": 2.79, "Zr–Te": 2.87}, "neighbours": {"Zr": "6 Te at 2.87 Å [ZrTe₆ octahedron]", "Ti": "6 Te at 2.79 Å [TiTe₆ octahedron, angles 86 to 96°]", "Te": "2 Ti at 2.79 Å and 1 Zr at 2.87 Å"}, "shortest_distances_of_other_pairs_Å": {"Zr–Ti": 3.86, "Ti–Ti": 3.86}, "lowest_mixture_of_other_formulas": [{"formula": "TiTe2", "space_group": "P-3m1", "share_of_atoms": 0.667, "formation_energy_eV_per_atom": -0.83, "structure_is_from": "the Materials Project"}, {"formula": "ZrTe2", "space_group": "P-3m1", "share_of_atoms": 0.333, "formation_energy_eV_per_atom": -1.057, "structure_is_from": "the Materials Project"}], "energy_above_that_mixture_meV_per_atom": 13}, "structure": {"cell": {"a": 6.687, "c": 6.629}, "sites": [["Zr", "1a", 0, 0, 0], ["Ti", "2c", "1/3", "2/3", 0], ["Te", "6k", 0.3444, 0, 0.2591]], "relaxed_in": "r²SCAN+rVV10", "before_relaxation": {"source": "a calculated one from the Alexandria database", "space_group": "P-31m", "cell": {"a": 6.674, "c": 6.76}, "sites": [["Zr", "1a", 0, 0, 0], ["Ti", "2c", "1/3", "2/3", 0], ["Te", "6k", 0.3447, 0, 0.258]]}}, "notes_on_the_results": {"notes": ["Through its 6 Te, Zr shares edges with 6 Ti. Through its 6 Te, Ti shares edges with 3 Zr and 3 Ti.", "The strongest bonds, judged by their lengths, form layers, and the shortest contact between those is Te–Te at 3.81 Å.", "The relaxed crystal is itself among the listed phases, one from Alexandria.", "No lower state came from starting with parallel or opposed spins."]}, "run_times": {"relaxation_and_ground_state": ["The learned potential PET-MAD, first guess at the structure, which DFT may not use (9 atoms): 17 s on 4 vCPUs (AMD EPYC).", "r²SCAN+rVV10 single point, 7 runs (9 atoms): from 10 s (150 k-points, light settings) to 23 s (150 k-points, spin-polarised, light settings) on 4 vCPUs (AMD EPYC), summing to 1.8 min.", "r²SCAN+rVV10 single point, 4 runs (18 atoms, spin-polarised, light settings): from 11 s (75 k-points) to 26 s (96 k-points) on 16 vCPUs (AMD EPYC), summing to 67 s.", "r²SCAN+rVV10 relaxation, 2 runs (9 atoms): 12 s (150 k-points, 7 steps) and 13 s (8×8×8 k-mesh, 4 steps) on 16 vCPUs (AMD EPYC).", "r²SCAN+rVV10 single point with band energies (9 atoms, 6×6×6 k-mesh, bands at 116 k-points): 11 s on 16 vCPUs (AMD EPYC).", "r²SCAN+rVV10 single point with density of states (9 atoms, 81 k-points, 648-point k-mesh for the density of states): 11 s on 16 vCPUs (AMD EPYC).", "r²SCAN+rVV10+SOC single point with density of states (9 atoms, 81 k-points, 648-point k-mesh for the density of states): 27 s on 16 vCPUs (AMD EPYC).", "Together these used 46 vCPU-minutes."]}}